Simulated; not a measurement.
{"formula": "K2Na3GaBr6", "space_group": "C2/m", "property": "band gap", "method": {"name": "HSE06, without phonons or spin–orbit coupling, but for the values that name the coupling", "program": "dft"}, "notes": ["HSE06's band edges were sought on its k-mesh, at points where the ground state's bands lie at or near their edges, and where its own levels pointed to a narrower gap. So a place that symmetry doesn't fix is usually taken from those bands, and is only rough.", "Coordinates of k are in the reciprocal axes of the conventional cell."], "values": {"band_gap_eV": 4.22, "gap_type": "indirect", "valence_top_at": "near k = (1, 0.15, −0.5)", "conduction_bottom_at": "zone-boundary point k = (0, 0, 0.5)", "least_direct_gap_eV": 4.27, "least_direct_gap_at": "zone-boundary point k = (1, 0, −0.5)", "band_gap_with_spin_orbit_eV": 4.2}, "structure": {"cell": {"a": 19.117, "b": 4.332, "c": 8.788, "beta": 104.63}, "sites": [["K", "4i", 0.3348, 0, 0.1713], ["Na", "2a", 0, 0, 0], ["Na", "4i", 0.3335, 0, 0.6672], ["Ga", "2c", 0, 0, 0.5], ["Br", "4i", 0.1607, 0, 0.0967], ["Br", "4i", 0.1701, 0, 0.5643], ["Br", "4i", 0.4933, 0, 0.757]], "relaxed_in": "r²SCAN+rVV10", "starting_structure": "a calculated one from the Alexandria database"}, "ground_state": {"method": "r²SCAN+rVV10", "program": "dft", "energy_above_hull_meV_per_atom": 55, "band_gap_eV": 3.72, "magnetic_order": "none"}, "notes_on_the_results": {"notes": ["The gap with spin–orbit coupling is HSE06's, less the 0.02 eV that the coupling takes from the gap in r²SCAN on this structure."], "on_the_method": {"known_error": "In our tests on ten ionic halides to which it gave 4 to 6 eV, HSE06 was 1.1 to 2.6 eV narrower than the measured band gap."}}, "run_times": {"this_property": ["HSE06 single point with band energies (12 atoms, 15 k-points, bands at 7 k-points): 18 s on 16 vCPUs (Intel Xeon).", "r²SCAN single point, 2 runs (12 atoms): 14 s (36 k-points) and 29 s (135 k-points) on 4 vCPUs (Intel Xeon).", "r²SCAN single point with band energies (12 atoms, 36 k-points, bands at 66 k-points): 9 s on 16 vCPUs (Intel Xeon).", "r²SCAN single point with band energies, 2 runs (12 atoms, 36 k-points): 12 s (bands at 15 k-points) and 16 s (bands at 21 k-points) on 4 vCPUs (Intel Xeon).", "r²SCAN+SOC single point with band energies (12 atoms, 36 k-points, with a search for the band edges over many further k-points): 18 s on 16 vCPUs (Intel Xeon).", "Together these used 17 vCPU-minutes.", "Of these, the runs added for a study of the band edges with spin–orbit coupling (methods run: r²SCAN, r²SCAN+SOC) used 12 vCPU-minutes.", "A calculation may also rest on runs that weren't added for it."]}}